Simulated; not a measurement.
{"formula": "MnSn2(BO3)2", "space_group": "C2/m", "property": "a calculation that gave no result", "of": {"calculation": "the peeling of one layer"}, "method": {"name": "the peeling of one layer, for the crystal as relaxed in r²SCAN+U+rVV10 (U = 1.7 eV on Mn)", "program": "The DFT code for the ground state"}, "notes": ["Those differ slightly, which adds to the error of any difference between the runs, and can by itself fail a check.", "The remaining notes are on the crystal's structure and ground state.", "In our tests on oxides of divalent Mn or Ni, the gap in r²SCAN with a U was mostly too narrow, by up to 1.8 eV.", "r²SCAN+U+rVV10 can choose the wrong magnetic order, or give one to a crystal that really has none."], "caution": "The crystal's structure or ground state is in some doubt; see the notes after the results.", "structure": {"cell": {"a": 8.235, "b": 5.677, "c": 6.223, "beta": 96.29}, "sites": [["Mn", "2a", 0, 0, 0], ["Sn", "4i", 0.2966, 0, 0.6755], ["B", "4i", 0.4001, 0, 0.156], ["O", "4i", 0.2617, 0, 0.0133], ["O", "8j", -0.0186, 0.2952, 0.2271]], "relaxed_in": "r²SCAN+U+rVV10 (U = 1.7 eV on Mn)", "starting_structure": "a calculated one from the Alexandria database"}, "ground_state": {"method": "r²SCAN+U+rVV10", "program": "dft", "energy_above_hull_meV_per_atom": 156, "magnetic_order": "antiferromagnetic"}, "notes_on_the_results": {"notes": ["One of the crystal's layers was to be taken out into vacuum, but its magnetic electrons settled in another state than they have in the crystal, so the two energies can't be compared.", "The remaining notes are on the crystal's structure and ground state.", "The crystal's relaxation moved far from the starting structure."]}, "run_times": {"this_calculation": ["r²SCAN+U+rVV10 single point, 2 runs (22 atoms, spin-polarised): 14 s (15 k-points, cell with vacuum) and 17 s (75 k-points) on 16 vCPUs (AMD EPYC).", "r²SCAN+U+rVV10 single point (22 atoms, 15 k-points, spin-polarised, cell with vacuum): 69 s on 16 vCPUs (AMD EPYC).", "Together these used 27 vCPU-minutes."]}}